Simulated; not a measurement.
{"formula": "BaSeO4", "space_group": "Pnma", "property": "lattice thermal conductivity", "of": {"temperature_K": 300}, "method": {"name": "the phonons' Boltzmann equation by relaxation times, with three-phonon and isotope scattering, and wave-like tunnelling between branches, on forces from r²SCAN", "program": "The DFT code and phono3py 4.13, with our own scripts for the force constants", "known_error": "In our tests near 300 K, some in PBEsol, crystals that were too anharmonic for this method or had imaginary modes came out at 0.3 to 4 times the measured value."}, "notes": ["An element's sites are numbered in the order in which the structure lists them.", "Wavevectors q are in the reciprocal axes of the conventional cell.", "The remaining notes are on the crystal's structure and ground state.", "The gap in r²SCAN is typically 20 to 30% too narrow, by our tests."], "caution": "Some of these results are doubtful; see the notes after them.", "structure": {"cell": {"a": 9.043, "b": 5.694, "c": 7.383}, "sites": [["Ba", "4c", 0.1819, 0.25, 0.1583], ["Se", "4c", 0.0649, 0.25, 0.6847], ["O", "4c", 0.2022, 0.25, 0.5388], ["O", "4c", 0.4018, 0.25, 0.911], ["O", "8d", 0.0808, 0.0158, 0.8157]], "relaxed_in": "r²SCAN", "starting_structure": "a measured one from the Crystallography Open Database"}, "values": {"conductivity_W_per_m_K": null}, "ground_state": {"method": "r²SCAN", "program": "dft", "energy_above_hull_meV_per_atom": 0, "magnetic_order": "none"}, "notes_on_the_results": {"notes": ["The conductivity isn't settled, since the fitted force constants give imaginary phonons, among them a long sound wave of 10i cm⁻¹ at q = (0, 0, 1/7) (in the Brillouin zone of Pnma), moving the atoms mostly along b, with 57% of its kinetic energy on Ba, 29% on O (13% on O2 and 12% on O3) and 14% on Se, which may be the fit's error or a real instability.", "With the imaginary modes simply left out, phono3py gives 0.64 W/(m K) at 300 K, as a mean over directions, with principal values from 0.59 to 0.69. That is by relaxation times and tunnelling, and without four-phonon scattering. It may be far off, and counts as no value. In our test in DFT, five real crystals with modes of up to 110i cm⁻¹ came out at 0.3 to 1.9 times their measured conductivities.", "Its harmonic spectrum, by frozen waves, leaves it unsettled whether any mode is imaginary. The lowest came out at 9i cm⁻¹ at q = (0, 0, 1/5)."]}, "run_times": {"this_property": ["Drawing of randomly displaced supercells: 3 s on 4 vCPUs (AMD EPYC).", "r²SCAN single point, 58 runs: from 9 s (72 atoms, 4 k-points) to 37 s (120 atoms, 6 k-points) on 16 vCPUs (AMD EPYC), summing to 17 min.", "r²SCAN single point, 4 runs (72 atoms, 3 k-points): 23 to 27 s each on 4 vCPUs (AMD EPYC), summing to 99 s.", "r²SCAN DFPT permittivity and Born charges with their ground state (24 atoms, 24 k-points, further k-points of its own for the field's response): 22 s on 16 vCPUs (AMD EPYC).", "phono3py, harmonic phonons, after a fit of force constants to given forces (24 atoms, 245 q-points): 64 s on 16 vCPUs (Intel Xeon).", "phono3py, phonon Boltzmann transport by relaxation times with three-phonon scattering, after a fit of force constants to given forces (24 atoms, 245 q-points): 2.2 min on 16 vCPUs (Intel Xeon).", "Together these used 5.7 vCPU-hours."]}}